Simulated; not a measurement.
{"formula": "TiTaMn2", "space_group": "P4/mmm", "property": "magnetic ground state among collinear orders", "method": {"name": "r²SCAN", "program": "dft", "known_error": "On metals of V to Ni other than oxides and halides in our tests, it told rightly whether a magnet has a net moment or is an antiferromagnet in 82 of 96, made strong magnets' net moments 14% too large on average, and gave moments to 13 of 22 that have no magnetic order. Its competing phases and elements may have used any of our builds. Put on one zero, their energies agreed within 0.13 meV per atom in nine of ten, but about one magnetic run in fifty ended in another state."}, "notes": ["The moments are spins alone, and a site's is that within a sphere whose radius is about 0.4 of its atom's shortest bond.", "The values with spin–orbit coupling rest on a further run, with no atom moved and the spins started along c. All the others leave it out.", "Moments that are too large can reverse the polarisation's sign, as they do in iron.", "In our tests r²SCAN made most magnetic metals' net moments too large, a few by over half. A weak moment can be several times too large, and even a large one may not be real."], "caution": "Some of these results are doubtful; see the notes after them.", "structure": {"cell": {"a": 4.258, "c": 3.013}, "sites": [["Ti", "1a", 0, 0, 0], ["Ta", "1c", 0.5, 0.5, 0], ["Mn", "2e", 0, 0.5, 0.5]], "relaxed_in": "r²SCAN", "starting_structure": "a calculated one from the Open Quantum Materials Database"}, "values": {"magnetic_order": "ferrimagnetic", "kind_of_order_is_decided_in_this_method": true, "net_moment_μB_per_formula_unit": 0.62, "magnetisation_T": 0.13, "site_moments_μB": {"Ti": -0.39, "Ta": -0.23, "Mn": 0.75}, "spin_polarisation_at_fermi_level_percent": -59, "with_spin_orbit": {"sizes_of_spin_moments_μB": {"Ti": 0.38, "Ta": 0.22, "Mn": 0.75}, "net_spin_moment_μB_per_formula_unit": 0.62}, "without_it_on_the_same_k_points": {"sizes_of_spin_moments_μB": {"Ti": 0.38, "Ta": 0.23, "Mn": 0.75}, "net_spin_moment_μB_per_formula_unit": 0.63}, "list_of_orders": [{"order": "the ground state's order (spins opposed in all of the Mn–Ti pairs at 2.61 Å and none of the Mn–Mn pairs at 4.26 Å)", "energy_meV_per_magnetic_atom": 0}, {"order": "spins opposed in half of the Mn–Mn pairs at 4.26 Å (0.1 μB on Ti and 0.2 μB on only half of the Mn)", "energy_meV_per_magnetic_atom": 23}, {"order": "no moments", "energy_meV_per_magnetic_atom": 23}]}, "ground_state": {"method": "r²SCAN", "program": "dft", "energy_above_hull_meV_per_atom": 9}, "notes_on_the_results": {"notes": ["By their coarse meshes of k-points, the list's energies can be several meV off.", "The polarisation is averaged over about 0.1 eV, and is negative since it favours the minority spin.", "Spins are opposed in all of the Mn–Ti pairs at 2.61 Å and in none of the Mn–Mn pairs at 3.01 Å.", "This is the lowest state found from 14 collinear starts. The list's distances and energies, per Ti or Mn atom, are from rougher runs with fewer k-points, on the structure relaxed from parallel spins. Some spins of a parallel start turned over by themselves, so there is no relaxed parallel state to compare with."]}}